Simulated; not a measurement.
{"series": "CH2CH(CH)O* + O* → CH2CH(C)O* + OH*, on the clean faces of conductors", "what_changes": "the face", "about": "These values are gathered from the members' own records, and the series may have further members that aren't given here. A pair of members is compared in the methods that have both. The methods disagree on it if two put it in opposite orders, each by more than any stated margin, and it's otherwise too close to tell if one is within that margin. Signs are counted likewise. A percentage is null where the mean size is within the margin. Agreement between methods doesn't show that they're right.", "quantities": [{"quantity": "the reaction's energy, in eV", "methods_and_checks": ["Plane-wave PAW DFT. rev-vdW-DF2 made the structures and vibrations, from starts that learned potentials proposed, and r²SCAN+rVV10, optB88-vdW and RPBE are single points on those structures. optB88-vdW is close kin to rev-vdW-DF2, so their agreement shows little, and RPBE has no dispersion, so it binds large fragments too weakly. A star marks what is adsorbed. Each fragment is alone in its cell on a clean face, where a film that grows is crowded and rough. Energies are electronic, with no zero-point energy unless they say so. Against 9 binding energies of H, O and small molecules on Ru, Rh and Ir, derived from measurements, the mean absolute error was 0.33 eV (29% of the mean size) in rev-vdW-DF2, 0.49 (43%) in r²SCAN+rVV10, 0.33 (29%) in optB88-vdW and 0.29 (25%) in RPBE. In rev-vdW-DF2, all of them were too strong. RPBE's error is mostly that of NH₃ and two alkanes, which it binds too weakly or not at all. In rev-vdW-DF2, 7 differences between them of over 0.2 eV (0.61 on average) were 25% off, and 100% had the right sign. So rev-vdW-DF2 missed our pass mark (0.2 eV and 25%, with differences under 50% off and 85% right in sign). Trends between faces are barely tested. No measured case had a halogen, a precursor or a large ligand, or was on Mo or a compound."], "members": [{"member": "Mo(111)", "rev-vdW-DF2": -0.11, "r²SCAN+rVV10": -0.15, "optB88-vdW": -0.05, "RPBE": -0.22}, {"member": "Mo(321)", "rev-vdW-DF2": 0.1, "r²SCAN+rVV10": 0.05, "optB88-vdW": 0.13, "RPBE": -0.28}, {"member": "Rh(211)", "rev-vdW-DF2": -0.56, "r²SCAN+rVV10": -0.58, "optB88-vdW": -0.5, "RPBE": -0.75}], "agreement": {"margin": 0.05, "all methods but RPBE": {"on_each_member's_sign": {"agree": 1, "disagree": 0, "too_close_to_tell": 2}, "on_each_pair's_order": {"agree": 3, "disagree": 0}}, "all methods": {"on_each_member's_sign": {"agree": 1, "disagree": 1, "too_close_to_tell": 1}, "on_each_pair's_order": {"agree": 2, "disagree": 1}}, "r²SCAN+rVV10 against rev-vdW-DF2": {"on_each_member's_sign": {"agree": 2, "disagree": 0, "too_close_to_tell": 1}, "on_each_pair's_order": {"agree": 3, "disagree": 0}, "mean_difference": -0.0367, "mean_absolute_difference_as_percent_of_the_mean_size": 14.3, "mean_absolute_difference_in_changes_between_members_as_percent_of_their_mean_size": 4.5}, "optB88-vdW against rev-vdW-DF2": {"on_each_member's_sign": {"agree": 2, "disagree": 0, "too_close_to_tell": 1}, "on_each_pair's_order": {"agree": 3, "disagree": 0}, "mean_difference": 0.05, "mean_absolute_difference_as_percent_of_the_mean_size": 19.5, "mean_absolute_difference_in_changes_between_members_as_percent_of_their_mean_size": 4.5}, "RPBE against rev-vdW-DF2": {"on_each_member's_sign": {"agree": 2, "disagree": 1}, "on_each_pair's_order": {"agree": 2, "disagree": 1}, "mean_difference": -0.227, "mean_absolute_difference_as_percent_of_the_mean_size": 88.3, "mean_absolute_difference_in_changes_between_members_as_percent_of_their_mean_size": 40.9}}}, {"quantity": "the barrier, as the rise from the reactants to the highest of them, the top and the products, in eV", "methods_and_checks": ["Plane-wave PAW DFT. rev-vdW-DF2 made the structures and vibrations, from starts that learned potentials proposed, and r²SCAN+rVV10, optB88-vdW and RPBE are single points on those structures. optB88-vdW is close kin to rev-vdW-DF2, so their agreement shows little, and RPBE has no dispersion, so it binds large fragments too weakly. A star marks what is adsorbed. Each fragment is alone in its cell on a clean face, where a film that grows is crowded and rough. Energies are electronic, with no zero-point energy unless they say so. Against 15 barriers of small molecules on Ru, Rh, Ir and NiAl, derived from measurements (three are those of functionals that match molecular beams, one of them RPBE), the mean absolute error was 0.41 eV (46% of the mean size) in rev-vdW-DF2, 0.50 (55%) in r²SCAN+rVV10, 0.35 (39%) in optB88-vdW and 0.16 (18%) in RPBE. On average rev-vdW-DF2 put the 7 from the gas 0.56 eV (77%) too low, the 5 splittings on the surface 0.29 eV (31%) too low and the 3 recombinations 0.28 eV (22%) too high. In rev-vdW-DF2, 29 differences between them of over 0.2 eV (0.87 on average) were 58% off, and 86% had the right sign. So rev-vdW-DF2 missed our pass mark (0.2 eV and 25%, with differences under 50% off and 85% right in sign). RPBE met it. Trends between faces are barely tested. No measured case had a halogen, a precursor or a large ligand, or was on Mo or a silicide."], "members": [{"member": "Mo(111)", "rev-vdW-DF2": 1.09, "r²SCAN+rVV10": 1.17, "optB88-vdW": 1.2, "RPBE": 1.03}, {"member": "Mo(321)", "rev-vdW-DF2": 1.44, "r²SCAN+rVV10": 1.49, "optB88-vdW": 1.52, "RPBE": 1.36}, {"member": "Rh(211)", "rev-vdW-DF2": 1.31, "r²SCAN+rVV10": 1.33, "optB88-vdW": 1.38, "RPBE": 1.52}], "agreement": {"margin": 0.05, "all methods but RPBE": {"on_each_member's_sign": {"agree": 3, "disagree": 0}, "on_each_pair's_order": {"agree": 3, "disagree": 0}}, "all methods": {"on_each_member's_sign": {"agree": 3, "disagree": 0}, "on_each_pair's_order": {"agree": 2, "disagree": 1}}, "r²SCAN+rVV10 against rev-vdW-DF2": {"on_each_member's_sign": {"agree": 3, "disagree": 0}, "on_each_pair's_order": {"agree": 3, "disagree": 0}, "mean_difference": 0.05, "mean_absolute_difference_as_percent_of_the_mean_size": 3.9, "mean_absolute_difference_in_changes_between_members_as_percent_of_their_mean_size": 17.1}, "optB88-vdW against rev-vdW-DF2": {"on_each_member's_sign": {"agree": 3, "disagree": 0}, "on_each_pair's_order": {"agree": 3, "disagree": 0}, "mean_difference": 0.0867, "mean_absolute_difference_as_percent_of_the_mean_size": 6.8, "mean_absolute_difference_in_changes_between_members_as_percent_of_their_mean_size": 11.4}, "RPBE against rev-vdW-DF2": {"on_each_member's_sign": {"agree": 3, "disagree": 0}, "on_each_pair's_order": {"agree": 2, "disagree": 1}, "mean_difference": 0.0233, "mean_absolute_difference_as_percent_of_the_mean_size": 9.1, "mean_absolute_difference_in_changes_between_members_as_percent_of_their_mean_size": 82.9}}}]}